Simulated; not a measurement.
{"formula": "Li7PuO6", "space_group": "R3", "property": "magnetic ground state among collinear orders", "method": {"name": "r²SCAN+U (U = 1 eV on Pu)", "program": "dft", "known_error": "Our tests don't give its error for the magnetic order of a compound of Np or Pu, and it can choose the wrong order, or give one to a crystal that really has none."}, "notes": ["The moments are spins alone, and a site's is that within a sphere whose radius is about 0.4 of its atom's shortest bond.", "A label such as O1 counts that element's sites, in the structure's order.", "The values with spin–orbit coupling rest on a further run, with no atom moved and the spins started along c. All the others leave it out. A small change in an actinide's spin doesn't show that the coupling matters little.", "The moments on plutonium are the spins alone, without the orbital moment, which opposes the spin and is usually as large or larger. The real moments on plutonium, and their order, may be quite different, or they may vanish."], "caution": "Some of these results are doubtful; see the notes after them.", "values": {"magnetic_order": "ferromagnetic", "kind_of_order_is_decided_in_this_method": false, "net_moment_μB_per_formula_unit": 3.0, "magnetisation_T": 0.25, "site_moments_μB": {"Pu": 2.76, "O1": -0.03}, "with_spin_orbit": {"sizes_of_spin_moments_μB": {"Pu": 2.58}, "net_spin_moment_μB_per_formula_unit": 2.84}, "without_it_on_the_same_k_points": {"sizes_of_spin_moments_μB": {"Pu": 2.76}, "net_spin_moment_μB_per_formula_unit": 3.0}, "list_of_orders": [{"order": "parallel spins", "energy_meV_per_magnetic_atom": 0}, {"order": "spins opposed in 2/3 of the Pu–Pu pairs at 5.62 Å and 1/3 at 6.07 Å", "energy_meV_per_magnetic_atom": 0.3}, {"order": "spins opposed in 2/3 of the Pu–Pu pairs at 5.62 Å and 2/3 at 6.07 Å", "energy_meV_per_magnetic_atom": 0.5}, {"order": "spins opposed in none of the Pu–Pu pairs at 5.62 Å and all at 6.07 Å", "energy_meV_per_magnetic_atom": 0.8}]}, "structure": {"cell": {"a": 5.619, "c": 15.397}, "sites": [["Li", "3a", 0, 0, 0], ["Li", "9b", 0.0037, 0.6169, 0.4717], ["Li", "9b", 0.0129, 0.2869, 0.5665], ["Pu", "3a", 0, 0, 0.3538], ["O", "9b", 0.0425, 0.3647, 0.1063], ["O", "9b", 0.0451, 0.7033, 0.9348]], "relaxed_in": "r²SCAN+U (U = 1 eV on Pu)", "starting_structure": "a calculated one from the Open Quantum Materials Database"}, "ground_state": {"method": "r²SCAN+U", "program": "dft", "energy_above_hull_meV_per_atom": 27}, "notes_on_the_results": {"notes": ["By their coarse meshes of k-points, the list's energies can be several meV off.", "The lowest orders that were compared lie within 1 meV per magnetic atom of each other, so in this method the crystal would order only below about 10 K, if at all, unless other pairs of spins couple more strongly.", "The magnetic order is undecided, since the lowest states are too close to rank with confidence. One of them has opposed spins and no net moment, and the values are for another.", "This is the lowest state found from five collinear starts. The list's distances and energies, per Pu, are from rougher runs with fewer k-points, on the structure relaxed from parallel spins. With the full k-points, and relaxed only where that promised a gain, the best other state lies 0.2 meV per Pu higher. In the rougher runs, an opposed order at +0.8 meV per Pu has a gap in r²SCAN+U that is 0.06 eV wider than parallel spins'. The list leaves out the state without moments, which lies at +2129.", "The electrons with a U may settle in several states, and this is the lowest that a search found in this cell. A run that starts from free atoms' orbitals, with high parallel spins, ends instead in a metal. That lies 38 meV per atom above the lowest state that a search of the orbitals finds, with both on a starting guess that a learned potential had relaxed and DFT hadn't."]}}